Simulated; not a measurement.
{"formula": "Ru4PdGa5", "space_group": "P4/mmm", "property": "orbital make-up of the electronic states", "method": {"name": "r²SCAN, with Löwdin's projections of the states", "program": "our DFT code", "known_error": "In our tests on 61 crystals, our DFT code and VASP agreed within 0.05 eV on a centre and 1 point on a share nine times in ten, but another choice of orbitals often changes a share by 10 to 60% of itself, and typically moves a centre by 0.1 eV, or by 0.3 for an early metal's d and 0.7 for a metal's p."}, "notes": ["Our DFT code projects the states on free atoms' orbitals, made orthogonal by Löwdin's method, and our own script averages over energy, so counts and shares are approximate.", "A shell's centre is the mean energy of the middle 80% of its filled states, over all its element's atoms, and its marks are the means around their 10% and 90% points. Its count includes its share of the bonds, so a formally empty shell has one too.", "Energies are from the Fermi level, and states are counted down to −12 eV, or −17 for Ga 4s and Ga 4p. A shell may have gaps between its marks, so its centre is a mean and needn't be a level. Weight in a distant band can pull a mark far out, and the centre too.", "Densities of states are of both spins, and are converged to about 5%, except beside narrow peaks and in dips. Those at the Fermi level are averaged over about 0.1 eV, so beside a steep edge they take in its tail.", "The rest of the states lies in shells that aren't named, such as most elements' outer s, or in no orbital, as between the atoms. Most metals' empty p shells aren't projected on, so their neighbours' counts and shares take in part of that weight."], "caution": "The crystal's structure or ground state is in some doubt; see the notes after the results.", "values": {"filled_shells": {"Ru 4d": {"electrons_per_atom": 7.5, "centre_eV": -2.11, "lower_mark_eV": -5.1, "upper_mark_eV": -0.4}, "Pd 4d": {"electrons_per_atom": 9.3, "centre_eV": -3.72, "lower_mark_eV": -5.7, "upper_mark_eV": -2.0}, "Ga 4s": {"electrons_per_atom": 0.9, "centre_eV": -7.61, "lower_mark_eV": -9.7, "upper_mark_eV": -4.6}, "Ga 4p": {"electrons_per_atom": 2.0, "centre_eV": -4.13, "lower_mark_eV": -8.2, "upper_mark_eV": -1.2}}, "states_at_the_fermi_level_per_eV_per_atom": 0.61, "mean_states_per_eV_per_atom_in_ranges_from_the_fermi_level": {"−1.5 to 0 eV": 0.95, "−0.3 to 0 eV": 0.75, "0 to 0.3 eV": 0.43, "0 to 1.5 eV": 0.3}, "shares_at_the_fermi_level_percent": {"Ru 4d": 81, "Ga 4p": 11, "Pd 4d": 3, "Ga 4s": 2, "the rest": 3}, "states_at_the_fermi_level_per_eV_per_atom_of_its_element": {"Ru 4d": 1.23, "Pd 4d": 0.16, "Ga 4s": 0.027, "Ga 4p": 0.13}}, "structure": {"cell": {"a": 3.022, "c": 14.947}, "sites": [["Ru", "2g", 0, 0, 0.2001], ["Ru", "2g", 0, 0, 0.4007], ["Pd", "1a", 0, 0, 0], ["Ga", "1d", 0.5, 0.5, 0.5], ["Ga", "2h", 0.5, 0.5, 0.1083], ["Ga", "2h", 0.5, 0.5, 0.3022]], "relaxed_in": "r²SCAN", "starting_structure": "a calculated one from the Alexandria database"}, "ground_state": {"method": "r²SCAN", "program": "our DFT code", "energy_above_hull_meV_per_atom": 23, "magnetic_order": "ferromagnetic", "kind_of_order_is_decided_in_this_method": false}, "notes_on_the_results": {"notes": ["Within 1.5 eV of the Fermi level the density of states, per eV and atom and averaged over about 0.1 eV, is highest (1.06) at −1.30 eV. Within 1.5 eV of the Fermi level it is lowest (0.20) at +0.90 eV.", "The remaining notes are on the crystal's structure and ground state.", "The magnetic order is undecided, since the lowest states are too close to rank with confidence. DFT often gives a metal weak moments that the real one lacks, so this one's may not be real."]}, "run_times": {"this_property": ["Our DFT code, r²SCAN single point with density of states (10 atoms, 432 k-points, 2,420-point k-mesh for the density of states, spin-polarised): 42 s on 16 vCPUs (AMD EPYC)."]}}